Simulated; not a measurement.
{"formula": "Ca2CoRh4B4", "space_group": "Fmmm", "property": "Bader charges", "method": {"name": "r²SCAN, with Bader's analysis of the density", "program": "our DFT code", "known_error": "In our tests on over 100 crystals, our DFT code's and VASP's mean charges of an element differed by 0.01 e in the median, and by about 0.3 e at most, in perchlorates, where our DFT code's match a calculation with all the electrons."}, "notes": ["Sites are numbered by element in the order of the structure's list, and are given only where an element's atoms differ by 0.05 e or more.", "A Bader charge is not an oxidation state: in a salt it's usually smaller, and in an alloy it also counts how the atoms share the space.", "Our own script averages the atoms' charges, and gives any maximum of the density on a bond between two like atoms of a non-metal or metalloid to those atoms.", "Electrons between the atoms, as in an electride, count as an atom's unless the density has a maximum there.", "The remaining notes are on the crystal's structure and ground state.", "r²SCAN puts the magnetic metals Cr, Fe and Co too low in energy beside many of their compounds, so one that has been made can seem unstable, most of all where that element is among its competing phases."], "values": {"mean_charges_e": {"Ca": 1.4, "Co": -0.16, "Rh": -0.49, "B": -0.17}, "charges_of_unlike_sites_e": {"Rh1": -0.42, "Rh2": -0.55}, "mean_basin_volumes_Å3": {"Ca": 12.3, "Co": 13.0, "Rh": 16.9, "B": 9.2}}, "structure": {"cell": {"a": 5.451, "b": 9.355, "c": 11.16}, "sites": [["Ca", "8i", 0, 0, 0.36], ["Co", "4a", 0, 0, 0], ["Rh", "8e", 0.25, 0.25, 0], ["Rh", "8f", 0.25, 0.25, 0.25], ["B", "16m", 0, 0.1512, 0.1289]], "relaxed_in": "r²SCAN", "starting_structure": "a calculated one from the Open Quantum Materials Database"}, "ground_state": {"method": "r²SCAN", "program": "our DFT code", "energy_above_hull_meV_per_atom": 36, "magnetic_order": "none"}, "run_times": {"this_property": ["Our DFT code, r²SCAN single point with Bader charges (11 atoms, 9×9×9 k-mesh): 13 s on 16 vCPUs (AMD EPYC)."]}}